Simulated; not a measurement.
{"formula": "TiCu3Ga", "space_group": "Cmcm", "property": "optical response and colour of a metal", "method": {"name": "r²SCAN", "program": "dft", "known_error": "In our tests on 21 metals, its reflectance near 633 nm missed the measured one by 4 percentage points in the median, but by 19 to 28 in copper, TiN and AuAl₂, and in an earlier test by 38 in VN."}, "notes": ["The spectrum is that of independent particles, without local fields or spin–orbit coupling. The free electrons' damping isn't calculated, but taken as 0.1 eV. The transitions between bands are smeared by 0.1 eV, and their lifetimes, which would smooth peaks and dips, are left out.", "A reflectance is a flat surface's at normal incidence, and the colour is that of its mirror reflection in daylight. They and ε are means over polarisations. The film is free-standing and has that mean ε, and the sunlight is AM1.5G. The sphere is far smaller than the wavelength, and a value for a range is a mean over photon energy. The dip is the lowest clear local minimum from 390 to 750 nm, and its place is only rough.", "r²SCAN puts the filled d bands of Cu too high, so any transitions from them begin too low, in a true metal by some tenths of an eV.", "The lowest plasmon is taken as the first energy at which ε₁ rises through zero with an ε₂ under 2, or under 5 if that zero is sharp. The strongest peak of energy loss can lie far higher. Over 8 eV ε₁ often grazes zero, so the plasmon can be many eV wide, and another zero could have counted. Its energy hasn't been tested against measurement."], "values": {"unscreened_plasma_energy_of_free_electrons_eV": 3.92, "least_unscreened_plasma_energy_over_polarisations_eV": 3.22, "polarisation_of_plasmon_and_onset": "along c", "lowest_plasmon_eV": 14.78, "interband_onset_eV": null, "reflectance_percent": {"450 nm": 41, "550 nm": 45, "633 nm": 48, "650 nm": 49}, "permittivity_at_633_nm": {"ε1": 2.5, "ε2": 16}, "dip_in_reflectance": {"wavelength_nm": 440, "reflectance_percent": 41}, "interband_ε2": {"0.5 eV": 40, "0.75 eV": 35, "1 eV": 27, "1.25 eV": 26, "1.5 eV": 22, "2 eV": 16, "3 eV": 16, "5 eV": 9.7}, "colour_CIELAB": {"L*": 73, "a*": 2, "b*": 4, "C*": 5}, "sunlight_absorbed_by_an_opaque_piece_percent": 47, "daylight_through_a_10_nm_film_percent": 30, "width_of_hyperbolic_range_eV": 0.0, "absorption_of_a_small_sphere_in_water_um2_per_um3": {"400 to 700 nm": 13, "700 to 1350 nm": 5.8}, "mean_interband_ε2_from_800_to_2500_nm": 30}, "structure": {"cell": {"a": 4.093, "b": 15.337, "c": 4.122}, "sites": [["Ti", "4c", 0, 0.1483, 0.25], ["Cu", "4c", 0, 0.545, 0.25], ["Cu", "4c", 0, 0.7514, 0.25], ["Cu", "4c", 0, 0.9545, 0.25], ["Ga", "4c", 0, 0.3527, 0.25]], "relaxed_in": "r²SCAN", "starting_structure": "a calculated one from the Alexandria database"}, "ground_state": {"method": "r²SCAN", "program": "dft", "energy_above_hull_meV_per_atom": 41, "magnetic_order": "none"}, "notes_on_the_results": {"notes": ["The free electrons' plasma energy is 3.92 eV (3.9 along a, 3.2 along b and 4.6 along c). The plasmon is given for light polarised along c, where the crystal conducts best. That polarisation's ε₁ first rises through zero at 0.89 eV, but with an ε₂ of 23 that is too damped to count as a plasmon. The lowest zero that is sharp, or has little loss, is the plasmon at 14.78 eV.", "Up to 8 eV, the mean ε₂ of the transitions between bands has a local peak of 22 at 3.4 eV. For light polarised along c, the ε₂ of the transitions between bands is already over 1 at 0.3 eV, the lowest energy that is looked at, so no onset is given. A clear window, in which it stays under 1 just above the plasmon, is looked for only where the plasmon lies under 5 eV.", "At 633 nm, depending on the polarisation, it reflects 46% along a, 51% along b and 49% along c, a contrast of 5 points.", "Between 0.5 and 5 eV, a small sphere of it in water absorbs with its most prominent peak at 2.68 eV, where its cross-section for each volume is 15 μm² per μm³ and ε is 4.0 + 12i for the polarisation that absorbs most. By 5 eV that cross-section has risen further, to 55. The sphere's plasmon needs ε₁ near −3.5 and a small ε₂.", "From 1.34 eV to 1.92 eV, ε₁ is negative for one polarisation and positive for another, and that is the widest of several such stretches. But to count as hyperbolic it has to be larger in size than ε₂ in both, and no such range is 0.05 eV wide. Within that stretch it comes nearest at 1.52 eV, where ε is 1.9 + 18i along a, −2.3 + 25i along b and 2.7 + 24i along c."]}, "run_times": {"this_property": ["r²SCAN single point with independent-particle optics (10 atoms, 540 k-points, 270-point k-mesh for the optics, 136 bands, k·p interpolation between the k-points): 90 s on 4 vCPUs (Intel Xeon)."]}}